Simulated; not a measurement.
{"formula": "PdV2Se2S4", "space_group": "C2/m", "property": "relaxed structure and formation energy", "method": {"name": "r²SCAN+rVV10", "program": "dft", "known_error": "On layered crystals in our tests, it missed measured formation enthalpies by 0.08 eV per atom and volumes by 1.9% on average. Its competing phases and elements may have used any of our builds. Put on one zero, their energies agreed within 0.13 meV per atom in nine of ten, but about one magnetic run in fifty ended in another state."}, "notes": ["A learned potential took the relaxation's first steps, and DFT finished it. No distortion of lower symmetry was looked for, except any that an order of spins or orbitals brings, so the crystal may be unstable against one.", "The hull is built from a list of measured and predicted phases of these elements, in the same method. Most of those were relaxed by a learned potential and then loosely by DFT, which in a few left the potential's cell as it was.", "In our tests the cohesive energies of 22 transition metals missed by 0.4 eV per atom on average, and a compound carries its elements' errors in proportion.", "The states at the Fermi level are averaged over about 0.1 eV.", "A label such as S1 counts that element's sites, in the structure's order.", "Our list of phases has no other structure of this formula, so none was compared."], "structure": {"cell": {"a": 12.115, "b": 3.119, "c": 9.656, "beta": 114.44}, "sites": [["Pd", "2a", 0, 0, 0], ["V", "4i", 0.322, 0, 0.7046], ["Se", "4i", 0.0054, 0, 0.2563], ["S", "4i", 0.2096, 0, 0.1325], ["S", "4i", 0.3255, 0, 0.4505]], "relaxed_in": "r²SCAN+rVV10", "before_relaxation": {"source": "a calculated one from the Open Quantum Materials Database", "space_group": "C2/m", "cell": {"a": 12.989, "b": 3.116, "c": 10.17, "beta": 118.9}, "sites": [["Pd", "2a", 0, 0, 0], ["V", "4i", 0.3248, 0, 0.7038], ["Se", "4i", 0.0076, 0, 0.2479], ["S", "4i", 0.2058, 0, 0.1443], ["S", "4i", 0.32, 0, 0.4569]]}}, "values": {"formation_energy_eV_per_atom": -0.72, "energy_above_hull_meV_per_atom": 97, "cohesive_energy_eV_per_atom": 4.28, "band_gap_eV": 0.0, "states_at_fermi_level_per_eV_per_atom": 0.2, "unenhanced_sommerfeld_coefficient_mJ_per_K2_per_mol_of_atoms": 0.46, "density_g_per_cm3": 4.94, "volume_Å3_per_atom": 18.45, "magnetic_order": "none", "dimensions_of_bonding": 2, "is_polar": false, "nearest_neighbours_Å": {"Pd–S": 2.32, "V–S": 2.36, "Pd–Se": 2.45}, "neighbours": {"Pd": "2 S at 2.32 Å, 2 Se at 2.45 Å, 2 Pd at 3.12 Å and 4 V at 3.18 Å [PdS₂Se₂ square, angles 83 to 97°]", "V": "5 S (2 at 2.36, 2 at 2.38 and 1 at 2.47 Å), 2 Se at 2.51 Å, 2 V at 3.12 Å and 2 Pd at 3.18 Å", "Se": "1 Pd at 2.45 Å and 2 V at 2.51 Å", "S1": "1 Pd at 2.32 Å, 2 V at 2.36 Å and 1 S at 2.80 Å", "S2": "3 V (2 at 2.38 and 1 at 2.47 Å) and 3 S (1 at 2.80 and 2 at 2.85 Å)"}, "lowest_mixture_of_other_formulas": [{"formula": "V5S8", "space_group": "C2/m", "share_of_atoms": 0.481, "formation_energy_eV_per_atom": -1.218, "structure_is_from": "the Materials Project"}, {"formula": "PdSe2", "space_group": "P-3m1", "share_of_atoms": 0.333, "formation_energy_eV_per_atom": -0.323, "structure_is_by_analogy": true}, {"formula": "VS4", "space_group": "C2/c", "share_of_atoms": 0.185, "formation_energy_eV_per_atom": -0.661, "structure_is_from": "the Materials Project"}], "energy_above_that_mixture_meV_per_atom": 97}, "notes_on_the_results": {"notes": ["Through its 2 Se and 2 S, Pd shares edges with 4 V. Through its 2 Se and 5 S, V shares faces with 2 V, and edges with 2 Pd and 2 V.", "The strongest bonds, judged by their lengths, form layers, and the shortest contact between those is S–S at 3.46 Å.", "The formation energy is relative to fcc Pd (ferromagnetic in r²SCAN+rVV10, unlike the real metal; the moments lower that metal by about 10 meV per Pd atom), bcc V, trigonal Se and orthorhombic S₈.", "The PdSe₂ in the mixture lies 9 meV per atom below a measured form, which is in space group Pbca (COD 1539273).", "No lower state came from starting with parallel or opposed spins.", "It has no gap, as the valence and conduction bands overlap, by at least 0.52 eV."]}, "run_times": {"relaxation_and_ground_state": ["The learned potential PET-OMat, first guess at the structure, which DFT may not use (9 atoms): 12 s on 4 vCPUs (AMD EPYC).", "r²SCAN+rVV10 single point, 5 runs (9 atoms): from 12 s (225 k-points, light settings) to 14 s (240 k-points, light settings) on 4 vCPUs (AMD EPYC), summing to 66 s.", "r²SCAN+rVV10 single point, 7 runs (spin-polarised, light settings): from 7 s (9 atoms, 225 k-points) to 27 s (18 atoms, 120 k-points) on 16 vCPUs (AMD EPYC), summing to 1.7 min.", "r²SCAN+rVV10 relaxation, 3 runs (9 atoms): from 18 s (225 k-points, 9 steps) to 19 s (576 k-points, 4 steps) on 16 vCPUs (AMD EPYC), summing to 56 s.", "r²SCAN+rVV10 single point with band energies, 4 runs (9 atoms, 300 k-points): from 8 s (bands at 30 k-points) to 27 s (bands at 1,387 k-points) on 16 vCPUs (AMD EPYC), summing to 59 s.", "Together these used 63 vCPU-minutes."]}}